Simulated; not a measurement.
{"series": "Loss of PH3 from Ti(PH3)Z4 as a neutral molecule, in the gas", "what_changes": "the ligand Z, which stays", "about": "These values are gathered from the members' own records, and the series may have further members that aren't given here. A pair of members is compared in the methods that have both. The methods disagree on it if two put it in opposite orders, each by more than any stated margin, and it's otherwise too close to tell if one is within that margin. Signs are counted likewise. A percentage is null where the mean size is within the margin. Agreement between methods doesn't show that they're right.", "quantities": [{"quantity": "the reaction's enthalpy at 298 K, in kJ/mol", "methods_and_checks": ["Single points, in Gaussian bases, on PBE0-D3(BJ) structures, with shared vibrational and spin–orbit terms. CCSD(T) is in a triple-zeta basis, with MP2's correction to quadruple zeta. A member may never have been made. The check that follows covers only the members that are marked as within it. On 25 measured binding enthalpies of neutral ligands (mostly CO on transition metals, and amines and ethers on group 13), ωB97M-V is off by a mean of 13 kJ/mol (12%), and misses the marks that were set beforehand."], "members": [{"member": "TiF4(PH3) (Z = F)", "ωB97M-V": 17.3, "PBE0-D3(BJ)": 21.0, "r²SCAN-D4": 20.7, "ωB97M(2)": 19.8, "CCSD(T)": 20.9}, {"member": "TiCl4(PH3) (Z = Cl)", "ωB97M-V": 13.5, "PBE0-D3(BJ)": 24.1, "r²SCAN-D4": 16.8, "ωB97M(2)": 16.6, "CCSD(T)": 15.9}, {"member": "Ti(NMe2)4(PH3) (Z = NMe2, dimethylamido)", "note": "In the lowest form found, PH3 is only loosely held, over 1.3 times the sum of the covalent radii from the centre.", "ωB97M-V": 11.5, "PBE0-D3(BJ)": 12.7, "r²SCAN-D4": 9.4, "ωB97M(2)": 10.4, "CCSD(T)": 11.7}, {"member": "Ti(OMe)4(PH3) (Z = OMe, methoxo)", "note": "In the lowest form found, PH3 is only loosely held, over 1.3 times the sum of the covalent radii from the centre.", "ωB97M-V": 10.8, "PBE0-D3(BJ)": 11.0, "r²SCAN-D4": 9.9, "ωB97M(2)": 9.6, "CCSD(T)": 11.0}], "agreement": {"margin": 4.0, "all methods": {"on_each_member's_sign": {"agree": 4, "disagree": 0}, "on_each_pair's_order": {"agree": 2, "disagree": 0, "too_close_to_tell": 4}}, "PBE0-D3(BJ) against ωB97M-V": {"on_each_member's_sign": {"agree": 4, "disagree": 0}, "on_each_pair's_order": {"agree": 2, "disagree": 0, "too_close_to_tell": 4}, "mean_difference": 3.92, "mean_absolute_difference_as_percent_of_the_mean_size": 29.6, "mean_absolute_difference_in_changes_between_members_as_percent_of_their_mean_size": null}, "r²SCAN-D4 against ωB97M-V": {"on_each_member's_sign": {"agree": 4, "disagree": 0}, "on_each_pair's_order": {"agree": 2, "disagree": 0, "too_close_to_tell": 4}, "mean_difference": 0.925, "mean_absolute_difference_as_percent_of_the_mean_size": 18.3, "mean_absolute_difference_in_changes_between_members_as_percent_of_their_mean_size": null}, "ωB97M(2) against ωB97M-V": {"on_each_member's_sign": {"agree": 4, "disagree": 0}, "on_each_pair's_order": {"agree": 2, "disagree": 0, "too_close_to_tell": 4}, "mean_difference": 0.825, "mean_absolute_difference_as_percent_of_the_mean_size": 14.9, "mean_absolute_difference_in_changes_between_members_as_percent_of_their_mean_size": null}, "CCSD(T) against ωB97M-V": {"on_each_member's_sign": {"agree": 4, "disagree": 0}, "on_each_pair's_order": {"agree": 2, "disagree": 0, "too_close_to_tell": 4}, "mean_difference": 1.6, "mean_absolute_difference_as_percent_of_the_mean_size": 12.1, "mean_absolute_difference_in_changes_between_members_as_percent_of_their_mean_size": null}}}, {"quantity": "the length of the bond that breaks, in Å", "methods_and_checks": ["Relaxed in PBE0-D3(BJ), in the DFT code. On 33 measured gas-phase bond lengths, PBE0-D3(BJ) is off by a mean of 0.009 Å (0.5%), and passes the marks that were set beforehand."], "members": [{"member": "TiF4(PH3) (Z = F)", "PBE0-D3(BJ)": 2.892}, {"member": "TiCl4(PH3) (Z = Cl)", "PBE0-D3(BJ)": 2.692}]}]}